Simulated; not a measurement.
{"formula": "Ba3SiI2", "space_group": "Fddd", "property": "surface energy and band edges", "of": {"face": "(0 0 1)", "termination": "half a plane of Ba, with I at 0.12 Å beneath it as cut"}, "method": {"name": "r²SCAN+rVV10 on a slab, with HSE06 for the band edges that are marked so", "program": "dft", "known_error": "In our tests on ten faces, ionisation energies were on average 0.4 eV off in HSE06 and 0.8 in r²SCAN, and up to 1.1 and 1.7 too low (MgO), and seven faces' affinities 0.3 and 0.4 eV off on average, and up to 0.9 and 1.2; the surface energy is untested."}, "notes": ["The cut leaves half of one plane on each side, and a face that ends in a whole plane can have very different values.", "The cut breaks 11.3 Ba–I (3.54 to 3.70 Å) and 2.8 Ba–Si (3.26 Å) bonds per nm², for the two new faces together.", "The slab is bare and stoichiometric. A learned potential (PET-OMat) chose its cut and starting positions, from which r²SCAN+rVV10 relaxed it, with its middle held. A reconstruction may have been missed.", "The values leave out spin–orbit coupling."], "caution": "Some of these results are doubtful; see the notes after them.", "structure": {"origin_choice": 2, "cell": {"a": 10.042, "b": 14.042, "c": 29.523}, "sites": [["Ba", "16e", 0.3347, 0.125, 0.125], ["Ba", "32h", 0.1099, 0.357, 0.2158], ["Si", "16g", 0.125, 0.125, 0.0408], ["I", "16g", 0.125, 0.125, 0.3789], ["I", "16g", 0.125, 0.125, 0.5479]], "relaxed_in": "r²SCAN+rVV10", "starting_structure": "a measured one from the Crystallography Open Database", "slab": {"atoms": 48, "thickness_A": 29.5, "surface_cell": {"a": 8.63, "b": 8.63, "gamma": 108.9}}}, "values": {"surface_energy_J_per_m2": 0.56, "ionisation_energy_eV": 2.25, "electron_affinity_eV": 1.98, "ionisation_energy_hse06_eV": 2.38, "electron_affinity_hse06_eV": 1.81, "gap_at_face_eV": 0.28, "tensile_surface_stress_averaged_over_directions_N_per_m": 0.0, "outer_atoms_move_out_from_slab_middle_A": {"Ba": -0.3}}, "ground_state": {"method": "r²SCAN+rVV10", "program": "dft", "energy_above_hull_meV_per_atom": 0, "magnetic_order": "none"}, "notes_on_the_results": {"notes": ["Another cut of this face, which the learned potential puts about as low or lower, wasn't calculated to the end or failed a check.", "The remaining notes are on the crystal's structure and ground state.", "The ground state's band edges weren't searched for again with spin–orbit coupling, so its gap with that may be too wide.", "In r²SCAN+rVV10, a gap as narrow as this crystal's is often half the real one, or less."]}, "run_times": {"this_property": ["The learned potential PET-OMat, first guess at the structure, which DFT may not use (24 atoms): 8 s on 4 vCPUs (AMD EPYC).", "The learned potential PET-OMat, screening and relaxations of candidate slabs, 3 runs (at most 128 atoms): from 56 s (1 face) to 5.1 min (14 faces) on 16 vCPUs (AMD EPYC), summing to 8.4 min.", "r²SCAN+rVV10 relaxation in a fixed cell, 6 runs (cell with vacuum): from 32 s (24 atoms, 9 k-points, 5 steps) to 1.8 min (72 atoms, 6 k-points, 6 steps) on 16 vCPUs (AMD EPYC), summing to 6.9 min.", "r²SCAN+rVV10 single point, 14 runs: from 16 s (24 atoms, 16 k-points, cell with vacuum) to 3.0 min (48 atoms, 49 k-points, cell with vacuum) on 16 vCPUs, summing to 13 min.", "r²SCAN+rVV10 single point (24 atoms, 4 k-points, cell with vacuum): 15 s on 4 vCPUs (AMD EPYC).", "r²SCAN+rVV10 single point with band energies, 4 runs: from 14 s (24 atoms, 25 k-points, bands at 1 k-point) to 3.5 min (72 atoms, 8 k-points, bands at 17 k-points, cell with vacuum) on 16 vCPUs, summing to 8.1 min.", "HSE06 single point with band energies, 2 runs (24 atoms, 9 k-points): 25 s (bands at 3 k-points) and 28 s (bands at 4 k-points) on 32 vCPUs (AMD EPYC).", "HSE06 single point, 3 runs (4 k-points, cell with vacuum): from 49 s (24 atoms) to 3.5 min (48 atoms) on 16 vCPUs (AMD EPYC), summing to 7.8 min.", "Together these used 12 vCPU-hours.", "These runs were for 4 cuts of its faces together."]}}